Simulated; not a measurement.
{"formula": "ScInS2", "space_group": "R-3m", "property": "lattice thermal conductivity", "of": {"temperature_K": 300}, "method": {"name": "harmonic phonons by finite displacements in r²SCAN", "program": "Our DFT code for the forces and phonopy 4.13 for the interpolation, with our own scripts for the force constants and sums", "known_error": "In our tests of r²SCAN, 11 of 136 crystals with a measured structure had an imaginary mode, and in 7 crystals whose lowest mode was at 20i to 73i cm⁻¹, VASP's lay within 9 cm⁻¹ of it."}, "notes": ["Wavevectors q are in the reciprocal axes of the conventional cell."], "caution": "The crystal's structure or ground state is in some doubt; see the notes after the results.", "values": {"conductivity_W_per_m_K": null}, "structure": {"cell": {"a": 3.753, "c": 22.289}, "sites": [["Sc", "3a", 0, 0, 0], ["In", "3b", 0, 0, 0.5], ["S", "6c", 0, 0, 0.2691]], "relaxed_in": "r²SCAN", "starting_structure": "a calculated one from the Alexandria database"}, "ground_state": {"method": "r²SCAN", "program": "our DFT code", "energy_above_hull_meV_per_atom": 49, "magnetic_order": "none"}, "notes_on_the_results": {"notes": ["No conductivity was calculated, since the Boltzmann equation needs every phonon to be real.", "There are imaginary modes at 4 of the 8 wavevectors that were calculated. The lowest calculated mode is 38i cm⁻¹ at q = (0, 1/2, 1). It has 99% of its kinetic energy on In, and moves the atoms mostly along c. In moves furthest. So the crystal would distort at 0 K, unless zero-point motion prevents it. Heat can make such a structure stable, which harmonic phonons can't show.", "The remaining notes are on the crystal's structure and ground state.", "Another structure of this formula, one built by analogy with a form of TlScS₂, in space group P6_3/mmc, lies 7 meV per atom below the crystal.", "At its size, the gap in r²SCAN is typically 20 to 40% too narrow, by our tests, and can be under half the real one."]}, "run_times": {"this_property": ["Our DFT code, r²SCAN single point, 7 runs (4 atoms, 800 k-points): 13 to 37 s each on 4 vCPUs (AMD EPYC), summing to 3.8 min.", "Our DFT code, r²SCAN single point, 27 runs: from 16 s (8 atoms, 400 k-points) to 39 s (16 atoms, 200 k-points) on 16 vCPUs (AMD EPYC), summing to 11 min.", "Our DFT code, r²SCAN DFPT permittivity and Born charges with their ground state (4 atoms, 196 k-points, further k-points of its own for the field's response): 33 s on 4 vCPUs (AMD EPYC).", "phonopy, phonon spectrum and thermal properties from given force constants (4 atoms): 2 s on 4 vCPUs (AMD EPYC).", "phonopy, phonon density of states from given force constants (4 atoms): 3 s on 4 vCPUs (AMD EPYC).", "Together these used 3.3 vCPU-hours."]}}